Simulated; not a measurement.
{"step": "CCHCCH2O* + O* → CCHCCHO* + OH*", "face": "Ru(10-11)", "about": "Part of a network of reactions for the thermal atomic layer deposition of Ru on itself. The slab was cut from the crystal at rev-vdW-DF2's lattice (a = 2.711, c = 4.276 Å), and is 6.5 Å thick, with its lowest 50% of atoms held. In rev-vdW-DF2 its surface energy is 10% above that of the lowest face that was tried, (0001). In rev-vdW-DF2's tests of this slab with Cl, CO and an adatom, a finer k-mesh than the energies' moved an energy of adsorption by up to 0.02 eV (1.0%), a wider cell (where the site was the same) by 0.008 eV (0.4%), and more held layers by 0.09 eV (4.8%), where the percentages are of those energies' mean size.", "method": "Plane-wave PAW DFT in our DFT code. rev-vdW-DF2 made the structures and vibrations, from starts that learned potentials proposed, and r²SCAN+rVV10, optB88-vdW and RPBE are single points on those structures. optB88-vdW is close kin to rev-vdW-DF2, so their agreement shows little, and RPBE has no dispersion, so it binds large fragments too weakly. A star marks what is adsorbed. Each fragment is alone in its cell on a clean face, where a film that grows is crowded and rough. Energies are electronic, with no zero-point energy unless they say so. The slab is Ru56, with its lowest 28 atoms held, in a cell of 0.93 nm² by 22.5 Å, with a dipole correction. Its k-mesh is 2×2 shifted for structures and 3×3 for energies, which are extrapolated from a Gaussian smearing of 0.2 eV. Each energy had a search for lower electronic states. rev-vdW-DF2's also tested for a magnet, and the other methods have spin only where it found one. Wavenumbers are with the slab held still, so by the reduced mass the stretch of a bond to one of its atoms is too low, by up to about half where that atom is much the lighter. Reactants and products are each at their lowest found, and apart, from runs that aren't among those timed here. Atoms count as bonded within 1.22 times the sum of their covalent radii plus 0.1 Å, and hollows of different stacking aren't told apart.", "search": "The learned potential PET-MAD began 18 scans and 40 guesses with the bonds half made, and refined the lowest, which it also tried at 24 other places. Another learned potential climbed from 32 copies of the lowest tops. DFT tried 4 of the lowest paths, and a lower one may exist. Moves between sites and conformers are taken to be faster than the step. One calculator jumped between all these structures, which is the likely cause of any warning on its trajectory's energy.", "known_errors": ["Against 15 barriers of small molecules on Ru, Rh, Ir and NiAl, derived from measurements (three are those of functionals that match molecular beams, one of them RPBE), the mean absolute error was 0.41 eV (46% of the mean size) in rev-vdW-DF2, 0.50 (55%) in r²SCAN+rVV10, 0.35 (39%) in optB88-vdW and 0.16 (18%) in RPBE. On average rev-vdW-DF2 put the 7 from the gas 0.56 eV (77%) too low, the 5 splittings on the surface 0.29 eV (31%) too low and the 3 recombinations 0.28 eV (22%) too high. In rev-vdW-DF2, 29 differences between them of over 0.2 eV (0.87 on average) were 58% off, and 86% had the right sign. So rev-vdW-DF2 missed our pass mark (0.2 eV and 25%, with differences under 50% off and 85% right in sign). RPBE met it. Trends between faces are barely tested. No measured case had a halogen, a precursor or a large ligand, or was on Mo or a silicide.", "A random 162 steps were searched again on PET-MAD alone, about three times as hard and from another seed. In rev-vdW-DF2 its top was over 0.1 eV lower (about 14% of a typical barrier) in 24, and that much higher in 11. Only 10 of the lower ones were converged saddles that lead to the products, and those were at most 0.5 eV lower.", "As a test of the program alone, VASP made r²SCAN+rVV10 single points on the same structures for 1099 steps of smaller fragments without spin. Its barriers differed from our DFT code's by a mean 0.004 eV (0.6% of their mean size), and by at most 0.03."], "outcome": "The top is a saddle that was converged on DFT's forces, with a negative curvature along its mode. DFT relaxations from its two sides gave the structures before and after it. Those could stop at 0.05 eV/Å, so either may be a shelf and no true minimum.", "top_above_the_reactants_eV": {"rev-vdW-DF2": 1.57, "r²SCAN+rVV10": 1.65, "optB88-vdW": 1.62, "RPBE": 1.71, "range": "0.14 eV, 9% of their mean size (0.08 eV without RPBE)"}, "reaction_energy_eV": {"rev-vdW-DF2": 0.19, "r²SCAN+rVV10": 0.19, "optB88-vdW": 0.24, "RPBE": 0.15, "range": "0.09 eV, 47% of their mean size (0.05 eV without RPBE)", "signs": "agree"}, "rates": {"about": "By transition-state theory, at kT/h over the highest in free energy of the top and the two sides, with no tunnelling, diffusion or count of equivalent paths. Where two fragments meet, a constant is per site, and is to be multiplied by both coverages. The adsorbate's atoms vibrate harmonically on a rigid slab, with imaginary modes and those under 50 cm⁻¹ raised to that, which understates the entropy of what is loosely bound.", "°C": [200, 300, 400], "forward": {"rev-vdW-DF2_zero_point_change_to_the_top_eV": -0.18, "rev-vdW-DF2_prefactor_over_the_top_at_300_°C_per_s": "1.1e+13", "log10_rate_constant_per_s": {"rev-vdW-DF2": [-1.9, 0.8, 2.7], "r²SCAN+rVV10": [-2.7, 0.1, 2.1], "optB88-vdW": [-2.4, 0.4, 2.3], "RPBE": [-3.3, -0.4, 1.7], "range": [1.4, 1.2, 1.0], "range_without_RPBE": [0.8, 0.7, 0.6]}}, "backward": {"rev-vdW-DF2_zero_point_change_to_the_top_eV": -0.11, "rev-vdW-DF2_prefactor_over_the_top_at_300_°C_per_s": "1.3e+12", "log10_rate_constant_per_s": {"rev-vdW-DF2": [-1.4, 0.9, 2.6], "r²SCAN+rVV10": [-2.1, 0.3, 2.1], "optB88-vdW": [-1.4, 1.0, 2.6], "RPBE": [-3.3, -0.6, 1.3], "range": [1.9, 1.6, 1.3], "range_without_RPBE": [0.7, 0.7, 0.5]}}}, "in_rev-vdW-DF2": {"apart": {"CCHCCH2O*": "C to 4 Ru; C to 1 Ru; C to 2 Ru; O to 2 Ru", "O*": "O to 3 Ru", "CCHCCHO*": "C to 4 Ru; C to 1 Ru; C to 2 Ru; O to 1 Ru", "OH*": "O to 3 Ru"}, "along_the_path": {"before": {"eV_against_the_top_on_the_structures_mesh": -1.33, "parting_C5–H6_Å": 1.11, "forming_H6–O9_Å": 2.43, "bonded": "C to 4 Ru; C to 1 Ru; C to 2 Ru; O to 2 Ru; O to 3 Ru"}, "top": {"eV_against_the_top_on_the_structures_mesh": 0.0, "parting_C5–H6_Å": 1.52, "forming_H6–O9_Å": 1.17, "bonded": "C to 4 Ru; C to 1 Ru; C to 2 Ru; O to 2 Ru; O to 3 Ru"}, "after": {"eV_against_the_top_on_the_structures_mesh": -1.12, "parting_C5–H6_Å": 3.28, "forming_H6–O9_Å": 0.98, "bonded": "C to 4 Ru; C to 1 Ru (×2); C to 2 Ru; O to 2 Ru (×2)"}}, "at_the_top": {"bonds_to_the_slab_Å": {"C1–Ru(s)": [2.0, 2.06, 2.22, 2.41], "C2–Ru(s)": [2.25], "C4–Ru(s)": [2.11, 2.23], "O8–Ru(s)": [2.07, 2.18], "O9–Ru(s)": [2.04, 2.13, 2.2]}, "own_bonds_Å": {"C1–C2": 1.44, "C2–H3": 1.1, "C2–C4": 1.42, "C4–C5": 1.43, "C5–H7": 1.1, "C5–O8": 1.38, "H6–O9": 1.17}, "bader_charge_e": -1.86, "bader_charges_e": {"C1": -0.53, "C2": -0.06, "H3": 0.07, "C4": -0.26, "C5": 0.39, "H6": 0.42, "H7": 0.06, "O8": -0.99, "O9": -0.95}, "work_function_eV": {"clean": 5.2, "with_it": 4.69}, "d_band_centre_of_the_bonded_atoms_when_clean_eV": -1.38, "largest_move_of_a_slab_atom_Å": 0.15, "wavenumbers_cm-1": "1421i 184 199 254 283 304 334 342 365 382 431 484 534 572 609 795 867 1016 1039 1104 1129 1201 1270 1325 1401 2977 3014", "structure_Å": "C1 0.00 0.00 0.94; C2 -0.20 0.95 2.00; H3 -0.72 0.75 2.94; C4 0.33 2.20 1.57; C5 0.43 3.45 2.26; H6 1.90 3.80 2.12; H7 0.16 3.54 3.32; O8 0.07 4.55 1.50; O9 2.72 4.20 1.39; Ru(s) 1.32 1.65 -0.21; Ru(s) 1.32 -1.07 -0.21; Ru(s) -1.33 -1.19 0.03; Ru(s) -1.28 1.62 0.14; Ru(s) 1.36 4.39 -0.25; Ru(s) -1.41 4.37 0.07; Ru(s) 3.57 5.72 0.05; Ru(s) 3.62 2.97 0.04"}}, "run_times": ["a search for a fragment's poses with the learned potential PET-MAD (64 atoms): 464 s on 16 vCPUs (AMD EPYC).", "a search for a step's saddles with the learned potential PET-MAD (65 atoms): 1,542 s on 16 vCPUs (Intel Xeon).", "rev-vdW-DF2 search for a saddle and its ends in our DFT code, with the learned potential PET-MAD choosing the steps, 2 runs (65 atoms): 712 to 1,071 s each on 16 vCPUs (AMD EPYC, Intel Xeon).", "rev-vdW-DF2 relaxation of a slab in our DFT code (56 atoms): 27 s on 16 vCPUs (AMD EPYC).", "rev-vdW-DF2 single point on a slab in our DFT code, with a search for lower electronic states, 3 runs (56 to 65 atoms): 19 to 678 s each on 16 vCPUs (AMD EPYC, Intel Xeon).", "r²SCAN+rVV10 single point on a slab in our DFT code, with a search for lower electronic states, 2 runs (56 to 65 atoms): 120 to 134 s each on 16 vCPUs (AMD EPYC).", "optB88-vdW single point on a slab in our DFT code, with a search for lower electronic states, 2 runs (56 to 65 atoms): 38 to 45 s each on 16 vCPUs (AMD EPYC).", "RPBE single point on a slab in our DFT code, with a search for lower electronic states, 2 runs (56 to 65 atoms): 37 to 65 s each on 16 vCPUs (AMD EPYC, Intel Xeon).", "searches for saddles and their ends with a learned potential, and not DFT (65 atoms): 15 s on one shared H100.", "rev-vdW-DF2 force constants of an adsorbate by finite differences in our DFT code, 2 runs (65 atoms): 267 to 792 s each on 16 vCPUs (AMD EPYC, Intel Xeon)."]}